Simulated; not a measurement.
{"formula": "RuIrB2", "space_group": "P-6m2", "property": "optical response and colour of a metal", "method": {"name": "r²SCAN", "program": "dft", "known_error": "In our tests on 21 metals, its reflectance near 633 nm missed the measured one by 4 percentage points in the median, but by 19 to 28 in copper, TiN and AuAl₂, and in an earlier test by 38 in VN."}, "notes": ["The spectrum is that of independent particles, without local fields or spin–orbit coupling. The free electrons' damping isn't calculated, but taken as 0.1 eV. The transitions between bands are smeared by 0.1 eV, and their lifetimes, which would smooth peaks and dips, are left out.", "A reflectance is a flat surface's at normal incidence, and the colour is that of its mirror reflection in daylight. They and ε are means over polarisations. The film is free-standing and has that mean ε, and the sunlight is AM1.5G. The sphere is far smaller than the wavelength, and a value for a range is a mean over photon energy. The dip is the lowest clear local minimum from 390 to 750 nm, and its place is only rough.", "The lowest plasmon is taken as the first energy at which ε₁ rises through zero with an ε₂ under 2, or under 5 if that zero is sharp. The strongest peak of energy loss can lie far higher. Over 8 eV ε₁ often grazes zero, so the plasmon can be many eV wide, and another zero could have counted. Its energy hasn't been tested against measurement."], "values": {"unscreened_plasma_energy_of_free_electrons_eV": 5.69, "least_unscreened_plasma_energy_over_polarisations_eV": 3.44, "polarisation_of_plasmon_and_onset": "across c", "lowest_plasmon_eV": 13.37, "interband_onset_eV": null, "reflectance_percent": {"450 nm": 39, "550 nm": 44, "633 nm": 45, "650 nm": 45}, "permittivity_at_633_nm": {"ε1": 6.5, "ε2": 12}, "dip_in_reflectance": {"wavelength_nm": 410, "reflectance_percent": 37}, "interband_ε2": {"0.5 eV": 7.7, "0.75 eV": 21, "1 eV": 16, "1.25 eV": 10, "1.5 eV": 10, "2 eV": 12, "3 eV": 9.8, "5 eV": 14}, "colour_CIELAB": {"L*": 72, "a*": -1, "b*": 6, "C*": 6}, "sunlight_absorbed_by_an_opaque_piece_percent": 48, "daylight_through_a_10_nm_film_percent": 35, "width_of_hyperbolic_range_eV": 0.0, "absorption_of_a_small_sphere_in_water_um2_per_um3": {"400 to 700 nm": 13, "700 to 1350 nm": 7.4}, "mean_interband_ε2_from_800_to_2500_nm": 14}, "structure": {"cell": {"a": 2.934, "c": 5.555}, "sites": [["Ru", "1a", 0, 0, 0], ["Ir", "1b", 0, 0, 0.5], ["B", "2h", "1/3", "2/3", 0.2472]], "relaxed_in": "r²SCAN", "starting_structure": "a calculated one from the Alexandria database"}, "ground_state": {"method": "r²SCAN", "program": "dft", "energy_above_hull_meV_per_atom": 21, "magnetic_order": "none"}, "notes_on_the_results": {"notes": ["The free electrons' plasma energy is 5.69 eV (6.5 across c and 3.4 along c). The plasmon is given for light polarised across c, where the crystal conducts best. That polarisation's ε₁ first rises through zero at 1.80 eV, but with an ε₂ of 15 that is too damped to count as a plasmon. The lowest zero that is sharp, or has little loss, is the plasmon at 13.37 eV.", "Up to 8 eV, the mean ε₂ of the transitions between bands has local peaks of 27 at 0.8 eV, 18 at 3.6 eV and 9.6 at 6.8 eV. For light polarised across c, the ε₂ of the transitions between bands is already over 1 at 0.3 eV, the lowest energy that is looked at, so no onset is given. A clear window, in which it stays under 1 just above the plasmon, is looked for only where the plasmon lies under 5 eV.", "At 633 nm, depending on the polarisation, it reflects 48% across c and 39% along c, a contrast of 9 points.", "Between 0.5 and 5 eV, a small sphere of it in water absorbs with its most prominent peak at 2.80 eV, where its cross-section for each volume is 15 μm² per μm³ and ε is 4.0 + 10i for the polarisation that absorbs most. By 5 eV that cross-section has risen further, to 38. The sphere's plasmon needs ε₁ near −3.5 and a small ε₂.", "From 5.04 eV to 8 eV, the highest that is looked at, ε₁ is negative for one polarisation and positive for another, and that is the widest of several such stretches. But to count as hyperbolic it has to be larger in size than ε₂ in both, and no such range is 0.05 eV wide. Within that stretch it comes nearest at 6.08 eV, where ε is 2.8 + 5.4i across c and −2.9 + 13i along c."]}, "run_times": {"this_property": ["r²SCAN single point with independent-particle optics (4 atoms, 1,800 k-points, 45 bands, k·p interpolation between the k-points): 28 s on 4 vCPUs (AMD EPYC)."]}}